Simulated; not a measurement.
{"formula": "Sr3Pt4Zn4", "space_group": "Immm", "property": "orbital make-up of the electronic states", "method": {"name": "r²SCAN, with Löwdin's projections of the states", "program": "our DFT code", "known_error": "In our tests on 61 crystals, our DFT code and VASP agreed within 0.05 eV on a centre and 1 point on a share nine times in ten, but another choice of orbitals often changes a share by 10 to 60% of itself, and typically moves a centre by 0.1 eV, or by 0.3 for an early metal's d and 0.7 for a metal's p."}, "notes": ["Our DFT code projects the states on free atoms' orbitals, made orthogonal by Löwdin's method, and our own script averages over energy, so counts and shares are approximate.", "A shell's centre is the mean energy of the middle 80% of its filled states, over all its element's atoms, and its marks are the means around their 10% and 90% points. Its count includes its share of the bonds, so a formally empty shell has one too.", "In our tests against measurement (in arXiv:1505.05245 and arXiv:2007.11150), r²SCAN put the d states of Zn and Cd 1.6 to 3.2 eV too high.", "Energies are from the Fermi level, and states are counted down to −12 eV, or −17 for Zn 3d. A shell may have gaps between its marks, so its centre is a mean and needn't be a level. Weight in a distant band can pull a mark far out, and the centre too.", "Densities of states are of both spins, and are converged to about 5%, except beside narrow peaks and in dips. Those at the Fermi level are averaged over about 0.1 eV, so beside a steep edge they take in its tail.", "The empty d shell of Sr is projected on for the shares, and not for the counts.", "The d shell of Sr is wide enough to take in part of the neighbours' states, so its weight at the Fermi level can be too high.", "These states are calculated without spin–orbit coupling, which would split Pt 5d."], "caution": "Some of these results are doubtful; see the notes after them.", "structure": {"cell": {"a": 4.284, "b": 4.292, "c": 26.105}, "sites": [["Sr", "2a", 0, 0, 0], ["Sr", "4j", 0.5, 0, 0.3525], ["Pt", "4i", 0, 0, 0.449], ["Pt", "4j", 0.5, 0, 0.1964], ["Zn", "4i", 0, 0, 0.2501], ["Zn", "4j", 0.5, 0, 0.1]], "relaxed_in": "r²SCAN", "starting_structure": "a calculated one from the Alexandria database"}, "values": {"filled_shells": {"Pt 5d": {"electrons_per_atom": 9.5, "centre_eV": -2.98, "lower_mark_eV": -4.5, "upper_mark_eV": -1.8}, "Zn 3d": {"electrons_per_atom": 10.0, "centre_eV": -7.34, "lower_mark_eV": -7.5, "upper_mark_eV": -6.9}}, "states_at_the_fermi_level_per_eV_per_atom": 0.37, "mean_states_per_eV_per_atom_in_ranges_from_the_fermi_level": {"−1.5 to 0 eV": 0.3, "−0.3 to 0 eV": 0.32, "0 to 0.3 eV": 0.36, "0 to 1.5 eV": 0.49}, "shares_at_the_fermi_level_percent": {"Sr 4d": 27, "Pt 5d": 21, "Zn 3d": 1, "the rest": 51}, "states_at_the_fermi_level_per_eV_per_atom_of_its_element": {"Sr 4d": 0.36, "Pt 5d": 0.21, "Zn 3d": 0.009}}, "ground_state": {"method": "r²SCAN", "program": "our DFT code", "energy_above_hull_meV_per_atom": 12, "magnetic_order": "none"}, "notes_on_the_results": {"notes": ["Within 1.5 eV of the Fermi level the density of states, per eV and atom and averaged over about 0.1 eV, is highest (0.62) at +1.25 eV. Within 1.5 eV of the Fermi level it is lowest (0.26) at −1.45 eV.", "The rest of the states lies in shells that aren't named, such as most elements' outer s, or in no orbital, as between the atoms. At the Fermi level it is so large that the named shells are a poor description. Most metals' empty p shells aren't projected on, so their neighbours' counts and shares take in part of that weight."]}, "run_times": {"this_property": ["Our DFT code, r²SCAN single point with density of states, 2 runs (11 atoms, 9×9×9 k-mesh, 16×16×16 k-mesh for the density of states): 88 to 91 s each on 16 vCPUs (AMD EPYC).", "Of these, the runs added for the analysis of the shells (methods run: r²SCAN) used 24 vCPU-minutes.", "Of these, the runs added for the analysis of the Fermi level (methods run: r²SCAN) used 23 vCPU-minutes.", "A calculation may also rest on runs that weren't added for it."]}}